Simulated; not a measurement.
{"formula": "Na2PbPuS4", "space_group": "P2/m", "property": "electric field gradients and quadrupole couplings", "method": {"name": "r²SCAN", "program": "dft", "known_error": "In our tests on 74 crystals, none a known magnet or with a U, 83 quadrupole couplings lay typically 10% from the measured ones, but small ones can be far off, and in four salts with nearly degenerate d orbitals Fe's Mössbauer splittings were mostly 1.6 to 3 times too large."}, "notes": ["The gradients are for atoms at rest. Vzz is the tensor's principal value of largest size. A coupling is the size of eQVzz/h, for the isotope's tabulated quadrupole moment Q (Stone, IAEA, INDC(NDS)-0833, 2021). A site's number counts its element's sites in the structure's order.", "Spin–orbit coupling is left out, which can move the gradients at and beside Pb and Pu. In our tests it moved some heavy elements' by next to nothing, and Bi's in Bi₂Se₃ by over half.", "We haven't compared a gradient at Pb with measurement, so the known error doesn't cover it.", "The gradients are those of the magnetic state, whose order, uneven filling of the orbitals or slight distortion can give a site a gradient or an asymmetry that the structure's symmetry forbids. Where it makes a site's atoms differ, the largest is given. An NQR line leaves out the hyperfine field of that order, which would split it.", "The remaining notes are on the crystal's structure and ground state.", "A partly filled 5f shell has several states in r²SCAN, and a calculation can end in one that is up to 0.1 eV per atom above the lowest, with another gap and another ranking of the magnetic orders.", "r²SCAN puts the filled 5f levels of plutonium too high and the empty ones too low, so the real gap may be much wider than r²SCAN's.", "r²SCAN can choose the wrong magnetic order, or give one to a crystal that really has none."], "caution": "The crystal's structure or ground state is in some doubt; see the notes after the results.", "values": {"sites": {"Na1": {"Vzz_1e21_V_per_m2": -0.23, "asymmetry": 0.6, "Vzz_axis": "at 47° to its shortest bond (to S)", "isotope": "23Na", "quadrupole_coupling_size_MHz": 0.573, "highest_NQR_line_MHz": 0.303}, "Na2": {"Vzz_1e21_V_per_m2": 0.27, "asymmetry": 0.31, "Vzz_axis": "at 49° to its shortest bond (to S)", "isotope": "23Na", "quadrupole_coupling_size_MHz": 0.668, "highest_NQR_line_MHz": 0.339}, "Pb": {"Vzz_1e21_V_per_m2": 3.47, "asymmetry": 0.22}, "Pu": {"Vzz_1e21_V_per_m2": null}, "S1": {"Vzz_1e21_V_per_m2": -2.69, "asymmetry": 0.35, "isotope": "33S", "quadrupole_coupling_size_MHz": 4.51, "highest_NQR_line_MHz": 2.3}, "S2": {"Vzz_1e21_V_per_m2": 1.94, "asymmetry": 0.04, "isotope": "33S", "quadrupole_coupling_size_MHz": 3.26, "highest_NQR_line_MHz": 1.63}}}, "structure": {"cell": {"a": 6.971, "b": 4.098, "c": 7.187, "beta": 109.56}, "sites": [["Na", "1a", 0, 0, 0], ["Na", "1f", 0, 0.5, 0.5], ["Pb", "1e", 0.5, 0.5, 0], ["Pu", "1g", 0.5, 0, 0.5], ["S", "2m", 0.266, 0, 0.7272], ["S", "2n", 0.2714, 0.5, 0.2752]], "relaxed_in": "r²SCAN", "starting_structure": "a calculated one from the Alexandria database"}, "ground_state": {"method": "r²SCAN", "program": "dft", "energy_above_hull_meV_per_atom": 20, "magnetic_order": "antiferromagnetic"}, "notes_on_the_results": {"notes": ["In 10²¹ V/m², Vzz comes out as +19.3 (asymmetry 0.02) at Pu. That isn't given as a value, since the f shell may be partly filled, and this calculation can't be relied on for which of its orbitals are filled.", "The remaining notes are on the crystal's structure and ground state.", "The ground state's moments on plutonium are the spins alone, without the orbital moments that spin–orbit coupling brings. The real moments on plutonium, and their order, may be quite different, or they may vanish."]}, "run_times": {"this_property": ["r²SCAN single point with electric field gradients (16 atoms, 120 k-points, spin-polarised): 42 s on 16 vCPUs (Intel Xeon)."]}}